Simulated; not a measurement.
{"material": "amorphous SiO₂/largely crystalline HfO₂ with an oxide layer of Gd, at 3.6×10¹⁴ cations/cm²", "family": "thinner and thicker dipole layers between amorphous silica and largely crystalline hafnia", "design": {"dopant": "Gd", "codopant": null, "share": 50, "cations": 4}, "added_cations_1e14_per_cm2": {"Gd": 3.63}, "method": "Learned potentials made this structure. NEP89 quenched the two films, and PET-MAD relaxed them, and then, with every mass set to 25 u, melted the middle of the stack at 5000 K, held it at 3200 K for 4.5 ps, cooled it to 1400 K in 9 ps and then to 100 K, and relaxed it. r²SCAN in VASP at 420 eV (PAW, Γ point, dipole correction) then relaxed it for up to 12 steps, towards 0.12 eV/Å. Atoms tagged 0 stayed where the potentials put them, and those tagged 2 moved as one body. A threshold shift is the vacuum step of a blank, which is the same stack with a layer of HfO₂, less this stack's. The learned potential is poor for open 4f shells, so it melted Y in place of Gd, and only the DFT relaxation tells the two apart. There Gd is trivalent, with its 4f electrons held in the core, so their levels are left out of the gap. Our DFT code has no PAW file of Eu, Gd or Yb with 4f in the core, so VASP calculated these cells. The undoped ones are our DFT code's. The blank's layer has as many cations as this one. What HSE06 adds to the blank is taken from a blank with eight. No cell was tested for whether bonds still join the silica to the hafnia.", "check_against_measurements": "At this dose the method failed its check. With La, Al and Y, mean shifts from the blank were 0.165 V off, where predicting no shift gives 0.166, though the three came out in the measured order. From the stack with no layer, which wasn't the check's zero, they were 0.05 V off. The measured values were interpolated or scaled from other doses, and the other elements and quantities are unchecked at this one. Measured with Gd alone, in other stacks: about −0.35 V from a cap of unknown dose, though +0.11 V without the gate's silicon overlayer (Caraveo-Frescas et al., Applied Physics Letters, 2012).", "limits": "There is no silicon channel, gate metal or fixed charge, and the layer was put at the interface by hand. The potentials have no explicit long-range electrostatics. PET-MAD's energies favour large dipoles more than r²SCAN's do, so it probably exaggerates differences between layers. The slab's free faces can set its gap. The melt's height is fixed by an assumed volume for each oxide, which the added thickness mostly repeats.", "note": "This is one small glass. Its step scatters from glass to glass by 0.6 to 1.2 V, depending on the layer, so only the mean of many is a prediction. A state's shares are of its weight inside VASP's PAW spheres, and another division would give other shares.", "zero_of_the_shifts": "The blank only adds HfO₂ to HfO₂, which should shift nothing, yet its vacuum step lies 0.21 ± 0.05 V from that of the stack with no layer, for an unknown cause. So the zero of these shifts is unsure by about that much, and those from the blank were mostly more negative than the measured ones.", "threshold_shift_of_all_cells_V": {"mean": -0.266, "standard_error": 0.08, "cells": 127, "mean_from_the_stack_with_no_layer": -0.051}, "r2SCAN": {"vacuum_step_hafnia_less_silica_eV": -0.046, "slab_gap_eV": 3.475, "highest_filled_state_shares": {"O": 0.94, "Si": 0.0, "Hf": 0.05, "Gd": 0.0}, "lowest_empty_state_shares": {"O": 0.16, "Si": 0.01, "Hf": 0.77, "Gd": 0.06}, "threshold_shift_V": -2.429, "largest_force_left_eV_per_angstrom": 0.668, "dopants": {"Gd": {"effective_coordination_number": 5.08, "oxygen_bond_angstrom": 2.282, "share_of_its_oxygens_on_Si": 0.32, "share_of_its_oxygens_on_Hf": 0.79}}, "Si_O_Si_bridges": 43, "oxygens_on_one_Si": 10, "O_O_bonds": 0}, "structure_from_the_learned_potentials": {"cell_angstrom": [10.5, 10.5, 28.0], "elements": "O O O O O O Si Si Si O O O Si O Si Si Si Si O O O O O Si O O O Si O O Si O O O Si O O O Si O O Si O O O O O Si Si O Si O O O O O Si O O Si O Si O Si Si Si O O Si O O O O Hf Hf O Hf Hf O O Hf O O O Hf O O O O O O O Hf O Hf O O O O O Hf Hf O O O Hf Hf Hf O Hf O Hf O O O Hf O Hf O O O O O Hf O O O O O Hf O O Hf O Hf O O O Hf O O Hf Hf O O O Gd Gd O Gd O O Gd O", "tags": "1100110000001101000110000111010110110110110000010000101110000101010101111222211212222121212221212122212221121111211212122121111222121111111122121111111111", "positions_angstrom": [[9.807, 4.914, 12.736], [3.421, 5.424, 10.979], [2.245, 6.961, 6.199], [9.739, 0.756, 5.412], [0.535, 1.347, 11.306], [6.732, 10.087, 10.553], [4.377, 3.445, 6.98], [8.325, 4.834, 6.761], [2.793, 5.748, 7.127], [3.972, 4.904, 6.348], [1.731, 2.239, 9.051], [9.006, 8.667, 5.74], [0.748, 7.805, 13.043], [4.208, 1.239, 13.222], [6.05, 4.673, 8.989], [7.688, 0.282, 11.662], [5.438, 9.182, 6.817], [8.047, 7.608, 6.537], [8.058, 1.578, 7.183], [2.854, 2.456, 11.403], [4.085, 7.906, 10.764], [2.16, 9.079, 7.95], [0.265, 2.458, 6.989], [9.608, 6.411, 8.772], [4.755, 3.789, 8.541], [7.08, 4.105, 10.123], [2.232, 4.642, 13.423], [0.168, 10.26, 11.4], [3.973, 8.956, 6.141], [7.223, 3.804, 12.631], [6.451, 1.424, 7.061], [8.005, 1.794, 11.113], [6.322, 7.361, 12.034], [10.213, 9.863, 7.62], [0.163, 5.334, 11.457], [0.838, 4.032, 10.778], [1.187, 9.284, 5.542], [5.579, 6.081, 9.594], [4.17, 1.544, 11.633], [9.506, 5.06, 7.874], [9.522, 5.982, 10.371], [3.496, 5.314, 12.612], [5.422, 9.258, 8.46], [1.712, 4.614, 7.599], [3.032, 2.526, 6.867], [6.487, 8.022, 6.41], [5.645, 2.652, 6.349], [4.041, 6.521, 9.91], [9.346, 2.083, 6.323], [3.34, 6.514, 8.44], [2.411, 8.58, 6.414], [6.914, 4.845, 7.608], [0.959, 9.364, 12.518], [8.411, 7.38, 8.146], [0.587, 9.547, 10.029], [9.103, 10.017, 11.672], [1.46, 2.516, 10.622], [0.404, 7.352, 8.543], [8.251, 6.157, 5.824], [1.647, 2.975, 7.621], [6.047, 0.08, 6.257], [4.85, 7.911, 12.244], [5.942, 1.275, 8.594], [6.931, 2.972, 11.299], [10.173, 9.781, 5.999], [5.536, 10.485, 9.535], [8.738, 3.546, 5.839], [4.244, 0.352, 10.487], [0.667, 8.96, 8.563], [5.441, 2.446, 11.218], [0.998, 6.694, 11.872], [4.82, 9.211, 13.15], [4.499, 9.371, 15.732], [2.083, 4.384, 21.055], [9.08, 4.378, 21.061], [0.331, 0.243, 20.764], [0.336, 6.968, 22.157], [7.381, 9.675, 17.782], [8.997, 4.39, 18.902], [7.334, 5.494, 20.776], [0.476, 9.339, 15.289], [7.334, 0.244, 20.77], [5.586, 5.824, 22.588], [0.316, 2.965, 20.572], [3.832, 1.715, 22.156], [2.028, 8.737, 16.568], [2.081, 0.575, 22.573], [1.756, 3.744, 18.362], [5.58, 3.012, 22.541], [2.084, 9.513, 18.976], [2.091, 8.268, 22.52], [3.85, 8.217, 20.568], [0.328, 1.716, 22.156], [3.748, 5.499, 15.66], [3.841, 6.97, 22.156], [1.807, 7.86, 14.287], [9.087, 8.265, 22.534], [8.632, 2.746, 14.735], [2.087, 5.828, 22.579], [2.075, 3.015, 22.522], [5.587, 9.63, 21.052], [1.643, 2.002, 17.301], [9.083, 0.57, 22.581], [3.836, 0.244, 20.762], [5.591, 8.266, 22.531], [9.07, 1.297, 16.093], [5.488, 0.137, 14.369], [5.586, 4.379, 21.064], [7.807, 1.529, 17.812], [3.697, 9.61, 17.761], [3.339, 0.996, 17.365], [6.989, 3.849, 14.737], [5.578, 0.57, 22.579], [10.294, 5.378, 15.926], [10.265, 2.878, 16.755], [7.33, 1.716, 22.163], [2.06, 2.773, 15.48], [9.082, 9.629, 21.054], [5.426, 2.641, 15.205], [9.089, 5.822, 22.585], [3.84, 2.966, 20.575], [7.404, 4.43, 16.623], [3.838, 5.492, 20.771], [3.727, 3.722, 14.851], [5.582, 9.566, 18.719], [0.378, 0.345, 17.043], [4.1, 7.492, 17.471], [9.074, 3.013, 22.539], [7.328, 2.963, 20.578], [2.085, 9.634, 21.048], [9.067, 9.504, 18.9], [0.333, 5.491, 20.77], [7.341, 3.43, 18.361], [9.7, 8.569, 16.527], [0.359, 8.658, 18.354], [10.127, 0.456, 14.602], [5.79, 4.599, 18.912], [0.431, 6.716, 18.22], [3.464, 7.509, 15.533], [7.309, 10.411, 15.896], [0.33, 8.215, 20.571], [7.339, 6.97, 22.163], [0.161, 4.802, 17.861], [7.34, 8.214, 20.573], [9.865, 7.815, 13.906], [3.91, 6.841, 13.158], [5.684, 6.845, 18.717], [7.747, 5.891, 12.184], [4.688, 4.374, 13.188], [8.592, 6.768, 15.816], [7.399, 5.804, 14.309], [7.199, 7.687, 17.386], [0.209, 3.803, 14.552], [7.004, 0.372, 13.11]]}, "structure_after_r2SCAN": {"cell_angstrom": [10.5, 10.5, 28.0], "elements": "O O O O O O Si Si Si O O O Si O Si Si Si Si O O O O O Si O O O Si O O Si O O O Si O O O Si O O Si O O O O O Si Si O Si O O O O O Si O O Si O Si O Si Si Si O O Si O O O O Hf Hf O Hf Hf O O Hf O O O Hf O O O O O O O Hf O Hf O O O O O Hf Hf O O O Hf Hf Hf O Hf O Hf O O O Hf O Hf O O O O O Hf O O O O O Hf O O Hf O Hf O O O Hf O O Hf Hf O O O Gd Gd O Gd O O Gd O", "tags": "1100110000001101000110000111010110110110110000010000101110000101010101111222211212222121212221212122212221121111211212122121111222121111111122121111111111", "positions_angstrom": [[9.858, 4.768, 12.602], [3.615, 5.315, 11.015], [2.245, 6.961, 6.199], [9.739, 0.756, 5.412], [0.606, 1.342, 11.32], [6.866, 10.111, 10.41], [4.377, 3.445, 6.98], [8.325, 4.834, 6.761], [2.793, 5.748, 7.127], [3.972, 4.904, 6.348], [1.731, 2.239, 9.051], [9.006, 8.667, 5.74], [0.544, 7.676, 12.934], [4.29, 1.348, 13.296], [6.05, 4.673, 8.989], [7.698, 0.324, 11.598], [5.438, 9.182, 6.817], [8.047, 7.608, 6.537], [8.058, 1.578, 7.183], [2.916, 2.417, 11.393], [3.931, 7.87, 10.724], [2.16, 9.079, 7.95], [0.265, 2.458, 6.989], [9.608, 6.411, 8.772], [4.755, 3.789, 8.541], [7.12, 4.056, 10.018], [2.296, 4.482, 13.33], [0.175, 10.277, 11.392], [3.973, 8.956, 6.141], [7.232, 4.051, 12.573], [6.451, 1.424, 7.061], [8.026, 1.878, 11.207], [6.198, 7.463, 11.949], [10.213, 9.863, 7.62], [0.221, 5.285, 11.386], [0.946, 4.03, 10.682], [1.187, 9.284, 5.542], [5.6, 6.108, 9.541], [4.267, 1.591, 11.687], [9.506, 5.06, 7.874], [9.572, 5.961, 10.33], [3.578, 5.236, 12.655], [5.422, 9.258, 8.46], [1.712, 4.614, 7.599], [3.032, 2.526, 6.867], [6.487, 8.022, 6.41], [5.645, 2.652, 6.349], [4.052, 6.476, 9.908], [9.346, 2.083, 6.323], [3.34, 6.514, 8.44], [2.411, 8.58, 6.414], [6.914, 4.845, 7.608], [0.796, 9.357, 12.626], [8.411, 7.38, 8.146], [0.645, 9.529, 10.051], [9.111, 10.07, 11.583], [1.528, 2.508, 10.622], [0.404, 7.352, 8.543], [8.251, 6.157, 5.824], [1.647, 2.975, 7.621], [6.047, 0.08, 6.257], [4.701, 7.896, 12.194], [5.942, 1.275, 8.594], [6.982, 3.098, 11.325], [10.173, 9.781, 5.999], [5.579, 10.483, 9.529], [8.738, 3.546, 5.839], [4.372, 0.362, 10.577], [0.667, 8.96, 8.563], [5.488, 2.548, 11.284], [1.086, 6.643, 11.764], [4.553, 9.21, 13.074], [4.361, 9.455, 15.654], [1.631, 4.39, 20.643], [8.628, 4.383, 20.649], [-0.121, 0.248, 20.351], [-0.116, 6.973, 21.744], [6.926, 9.869, 17.527], [8.526, 4.402, 18.566], [6.882, 5.499, 20.364], [0.503, 9.805, 14.986], [6.882, 0.25, 20.358], [5.133, 5.829, 22.175], [-0.137, 2.97, 20.16], [3.38, 1.72, 21.744], [1.892, 9.055, 16.213], [1.629, 0.58, 22.161], [1.443, 4.043, 18.226], [5.128, 3.018, 22.128], [1.619, 9.487, 18.627], [1.639, 8.273, 22.107], [3.398, 8.222, 20.156], [-0.125, 1.721, 21.743], [3.385, 5.666, 15.623], [3.389, 6.975, 21.743], [1.429, 7.717, 14.274], [8.635, 8.27, 22.121], [8.194, 2.818, 14.782], [1.635, 5.833, 22.167], [1.622, 3.02, 22.11], [5.134, 9.635, 20.639], [1.366, 2.162, 17.36], [8.631, 0.575, 22.169], [3.383, 0.25, 20.349], [5.139, 8.271, 22.119], [8.797, 1.376, 15.955], [5.43, 0.007, 14.279], [5.134, 4.384, 20.652], [7.413, 1.594, 17.505], [3.345, 9.705, 17.626], [3.017, 1.123, 17.368], [6.654, 4.125, 14.599], [5.125, 0.575, 22.167], [10.078, 5.239, 15.694], [9.961, 2.891, 16.781], [6.878, 1.721, 21.751], [1.821, 2.81, 15.535], [8.63, 9.634, 20.642], [5.232, 3.075, 15.66], [8.637, 5.828, 22.173], [3.388, 2.971, 20.162], [7.203, 4.859, 16.451], [3.386, 5.497, 20.359], [3.49, 3.827, 15.053], [5.21, 9.683, 18.476], [0.174, 0.434, 16.842], [3.722, 7.615, 17.32], [8.621, 3.018, 22.127], [6.876, 2.968, 20.166], [1.632, 9.639, 20.636], [8.66, 9.635, 18.479], [-0.12, 5.496, 20.358], [6.858, 3.51, 17.92], [9.538, 8.946, 15.87], [-0.126, 8.85, 17.915], [10.23, 1.047, 14.392], [5.324, 4.597, 18.523], [-0.484, 6.925, 17.638], [3.221, 7.63, 15.36], [7.067, 10.502, 15.607], [-0.122, 8.22, 20.158], [6.886, 6.975, 21.75], [-0.267, 4.871, 17.654], [6.888, 8.219, 20.161], [9.482, 7.466, 13.261], [3.814, 6.82, 13.157], [5.472, 6.87, 18.369], [7.875, 6.233, 12.196], [4.761, 4.42, 13.449], [8.519, 6.899, 15.725], [7.239, 6.019, 14.213], [6.928, 7.899, 17.077], [-0.058, 3.558, 14.393], [6.919, 0.254, 12.98]]}, "run_times": ["melt and quench of 2 cells with the learned potential PET-MAD, 64 runs (154 atoms): 1,945 to 4,539 s each on 4 vCPUs (AMD EPYC, Intel Xeon).", "r²SCAN relaxation in VASP, 128 runs (154 atoms): 628 to 22,147 s each on 16 vCPUs (AMD EPYC, Intel Xeon).", "HSE06 single point in VASP, 4 runs (154 atoms): 990 to 1,889 s each on 16 vCPUs (AMD EPYC)."]}